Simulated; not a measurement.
{"formula": "NiSe2", "space_group": "Pa-3", "property": "sound speeds, the Debye temperature, and rough estimates of the thermal conductivity", "method": {"name": "Christoffel's equation for sound, starting from the crystal as relaxed in r²SCAN", "program": "dft", "run_in": "r²SCAN", "by_quantity": ["Debye temperature, longitudinal speed of sound, transverse speed of sound: r²SCAN, from the elastic constants"], "in_general": "The elastic constants, from strained cells in the ground state's own method, give the speeds and the Debye temperature. Cahill's model gives the conductivity of a glass, and Slack's formula a rough one for the crystal, with no scattering calculated and the anharmonicity guessed from Poisson's ratio. In our test on 51 measured crystals, with r²SCAN's elastic constants, Slack's was typically off by a factor of 2.6, either way. The ground state's own program gives the stresses. Our own scripts fit the elastic constants to them, and apply the published formulas."}, "values": {"longitudinal_sound_speed_of_a_polycrystal_in_km/s": 4.79, "shear_sound_speed_of_a_polycrystal_in_km/s": 2.9, "Debye_mean_of_the_sound_speeds_in_km/s": 3.21, "highest_sound_speed_in_any_direction_in_km/s": 4.81, "lowest_sound_speed_in_any_direction_in_km/s": 2.88, "acoustic_impedance_of_a_polycrystal_in_MRayl": 31.4, "Debye_temperature_from_the_elastic_constants_in_K": 362, "least_lattice_thermal_conductivity_at_300_K_by_Cahill's_model_in_W/(m_K)": 0.78, "lattice_thermal_conductivity_at_300_K_by_Slack's_formula_in_W/(m_K)": 10.7}, "structure": {"cell": {"a": 6.034}, "sites": [["Ni", "4a", 0, 0, 0], ["Se", "8c", 0.3861, 0.3861, 0.3861]], "relaxed_in": "r²SCAN", "starting_structure": "a measured one from the Crystallography Open Database"}, "notes_on_the_results": {"notes": ["Sound, from the elastic constants by the DFT code's r²SCAN: in a polycrystal 4.79 km/s lengthwise and 2.90 in shear, from a bulk modulus of 76.7 GPa, a shear modulus of 55.1 GPa and a density of 6.55 g/cm³. Its acoustic impedance is 31.4 MRayl.", "The three waves' speeds in km/s are 4.81, 2.88 and 2.88 along a. Over all directions they range from 2.88 to 4.81.", "Debye temperature: 362 K, from a mean speed of 3.21 km/s, which is over the single crystal's directions and weights the slowest waves most.", "Cahill's model gives 0.78 W/(m K) at 300 K for the conductivity that its lattice would have as a glass, which is roughly the least that it could have.", "Slack's formula gives 11 W/(m K) at 300 K, for 12 atoms in the primitive cell and a Grüneisen parameter of 1.33, which is only guessed from Poisson's ratio, 0.21. No scattering of phonons was calculated."]}, "run_times": {"this_calculation": ["r²SCAN relaxation in a fixed cell for the elastic constants, 7 runs (24 atoms, 405 k-points, spin-polarised): from 4.8 min (3 steps) to 34 min (5 steps) on 16 vCPUs, summing to 2.4 h."]}}